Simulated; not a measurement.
{"formula": "WSe2", "space_group": "P-6m2", "property": "Raman spectrum", "method": {"name": "harmonic modes at Γ, from force constants by displacements in r²SCAN+rVV10, and Born charges and Raman tensors by perturbation theory in r²SCAN, with Placzek's formula for a powder's areas at 532 nm and 300 K, off resonance", "program": "The DFT code, with our own scripts for the modes, their symmetries and their areas", "known_error": "In our tests on 40 insulators, half of 110 measured Raman lines were met within 1.4%, and nine in ten within 7%; the line of largest area was the one that is measured strongest in 8 of 10 crystals (whose spectra we took from memory), and no efficiency was set against a measured one."}, "notes": ["Strongest means of largest area. Widths aren't calculated, and a narrow line may stand taller.", "Only a few kinds of bond are examined in naming a mode's motion, so it may also stretch others.", "Polar modes are given at their transverse frequencies, with only the Raman area that is scattered within about 15 cm⁻¹ of those. Their longitudinal and oblique waves scatter at other frequencies, and are left out of the lines, the total and the shares.", "Stability away from Γ wasn't calculated.", "The values leave out spin–orbit coupling.", "The remaining notes are on the crystal's structure and ground state.", "The gap in r²SCAN+rVV10 is typically 20 to 30% too narrow, by our tests.", "With spin–orbit coupling a gap in r²SCAN+rVV10 is usually too narrow, so it needn't be nearer the real one than the gap without."], "caution": "Some of these results are doubtful; see the notes after them.", "structure": {"cell": {"a": 3.303, "c": 26.503}, "sites": [["W", "1a", 0, 0, 0], ["W", "1d", "1/3", "2/3", 0.5], ["W", "2g", 0, 0, 0.2517], ["Se", "2g", 0, 0, 0.4372], ["Se", "2h", "1/3", "2/3", 0.0628], ["Se", "2i", "2/3", "1/3", 0.1889], ["Se", "2i", "2/3", "1/3", 0.3145]], "relaxed_in": "r²SCAN+rVV10", "starting_structure": "a calculated one from the Open Quantum Materials Database"}, "values": {"lines_allowed_by_symmetry": 16, "strongest_line_cm-1": 255, "strongest_line_percent_of_area": 73, "strongest_line_efficiency_1e-9_per_cm_per_sr": 2500, "total_efficiency_1e-9_per_cm_per_sr": 3500, "lines": [{"frequency_cm-1": 11, "symmetry": "E′", "area_percent_of_strongest": null, "kinetic_energy_and_motion": "W 54%, Se 46%"}, {"frequency_cm-1": 12, "symmetry": "E″", "area_percent_of_strongest": null, "kinetic_energy_and_motion": "W 54%, Se 46%"}, {"frequency_cm-1": 18, "symmetry": "E′", "area_percent_of_strongest": null, "kinetic_energy_and_motion": "W 54%, Se 46%"}, {"frequency_cm-1": 24, "symmetry": "A1′", "area_percent_of_strongest": null, "kinetic_energy_and_motion": "W 54%, Se 46%"}, {"frequency_cm-1": 174, "symmetry": "E″", "area_percent_of_strongest": "<1", "kinetic_energy_and_motion": "Se 100%"}, {"frequency_cm-1": 175, "symmetry": "E″", "area_percent_of_strongest": "<1", "kinetic_energy_and_motion": "Se 100%"}, {"frequency_cm-1": 175, "symmetry": "E′", "area_percent_of_strongest": "<1", "kinetic_energy_and_motion": "Se 100%"}, {"frequency_cm-1": 176, "symmetry": "E″", "area_percent_of_strongest": 1, "kinetic_energy_and_motion": "Se 100%"}, {"frequency_cm-1": 248, "symmetry": "E′", "area_percent_of_strongest": 9, "kinetic_energy_and_motion": "Se 54%, W 46%; stretches W–Se"}, {"frequency_cm-1": 248, "symmetry": "E″", "area_percent_of_strongest": "<1", "kinetic_energy_and_motion": "Se 54%, W 46%; stretches W–Se"}, {"frequency_cm-1": 248, "symmetry": "E′", "area_percent_of_strongest": 21, "kinetic_energy_and_motion": "Se 54%, W 46%; stretches W–Se"}, {"frequency_cm-1": 248, "symmetry": "E′", "area_percent_of_strongest": 5, "kinetic_energy_and_motion": "Se 54%, W 46%; stretches W–Se"}, {"frequency_cm-1": 251, "symmetry": "A1′", "area_percent_of_strongest": "<1", "kinetic_energy_and_motion": "Se 100%; stretches W–Se"}, {"frequency_cm-1": 253, "symmetry": "A1′", "area_percent_of_strongest": 1, "kinetic_energy_and_motion": "Se 100%; stretches W–Se"}, {"frequency_cm-1": 255, "symmetry": "A1′", "area_percent_of_strongest": 100, "kinetic_energy_and_motion": "Se 100%; stretches W–Se"}, {"frequency_cm-1": 310, "symmetry": "A1′", "area_percent_of_strongest": "<1", "kinetic_energy_and_motion": "Se 54%, W 46%; stretches W–Se"}], "optical_modes_by_where_symmetry_allows_them": {"Raman": "5A1′ + 5E″", "infrared": "6A2″", "Raman and infrared": "6E′"}, "mean_electronic_permittivity": 11.56}, "ground_state": {"method": "r²SCAN+rVV10", "program": "dft", "energy_above_hull_meV_per_atom": 5, "magnetic_order": "none"}, "notes_on_the_results": {"notes": ["Its lines under 50 cm⁻¹ aren't counted among the strongest, in the shares or in the efficiencies. They lie close to the laser's own line, and their areas go nearly as the inverse square of an unsure frequency. As calculated, and in percent of the strongest line above 50 cm⁻¹, those areas are 3 at 11, under 1 at 12, under 1 at 18 and under 1 at 24 cm⁻¹.", "In the vibration at 255 cm⁻¹, with the largest move of an atom taken as 0.1 Å, the first-order changes of length include +0.05 to +0.07 Å for W–Se (2.53 Å long).", "For the three strongest lines above 50 cm⁻¹, the sites with at least 15% of the kinetic energy are: Se1 (34%), Se4 (23%), Se3 (23%) and Se2 (20%) in the A1′ line at 255 cm⁻¹; Se2 (32%), W1 (27%), Se1 (20%) and W2 (17%) in the E′ line at 248 cm⁻¹; W3 (25%) in the E′ line at 248 cm⁻¹. An element's sites are numbered in the structure's order.", "With a least direct gap of only 1.63 eV in r²SCAN+rVV10, the Raman strengths are rough, and in our test a gap of 1.2 eV gave ZnO the wrong strongest line. They grow fast as a gap narrows, so any error in the gap shows in them, and a laser of 2.33 eV that is near the real gap, or above it, gives other strengths, by resonance.", "The lowest frequency is too near zero to tell whether the crystal would distort, since for such a vibration a real one under 20 cm⁻¹ can't be told from an imaginary one.", "The remaining notes are on the crystal's structure and ground state.", "The crystal lies 5 meV per atom above another structure of this formula, a measured one (COD 9012193) in space group P6_3/mmc."]}, "run_times": {"this_property": ["r²SCAN+rVV10 finite-difference Γ-point phonons with their ground state (12 atoms, 64 k-points): 52 s on 16 vCPUs (AMD EPYC).", "r²SCAN DFPT permittivity and Born charges with their ground state (12 atoms, 64 k-points, further k-points of its own for the field's response): 17 s on 16 vCPUs (AMD EPYC).", "r²SCAN DFPT Raman tensors and χ⁽²⁾ with their ground state (12 atoms, 49 k-points, 392-point k-mesh for the density and further k-points of its own for the field's response): 4.3 min on 16 vCPUs (AMD EPYC).", "Together these used 87 vCPU-minutes."]}}